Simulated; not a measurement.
{"material": "Al₃Sc(111) on TaC(110) (rock salt structure)", "family": "metal films on conducting carbides and nitrides", "design": {"metal": "Al3Sc(111)", "substrate": "TaC(110)"}, "interface": "Al₃Sc(111) on TaC(110) (rock salt structure)", "metal_structure": "L1₂", "model": "A clean film on a clean face, at 0 K. It is strained to a common cell with at least six of its atoms to a layer, and never to a smaller one or a multiple of that, even where the two lattices match, so it usually meets the face at many different sites. The work of adhesion is the work to part them, or twice the metal's surface energy if that is less. The contact angle follows from it by the Young–Dupré equation.", "method": "r²SCAN+rVV10 with PAW at 450 eV, in the DFT code. The learned potential PET-MAD searched for the face's reconstruction and the film's placing, and DFT relaxed the lowest that it found, with the ceramic's lower half held and the film's outer layers rigid. There is no dipole correction. Each material's crystal and surface energy, and an insulator's band edges, were calculated once beforehand, and aren't among this design's timed runs.", "check_against_measurements": {"summary": "The work of adhesion was compared with published wetting, mostly read at second hand (Samsonov 1980, Xiao 1996, Nicholas 1998, Frage 2002, and others). Nearly all is of liquid drops, whose works were divided by 0.78, the median ratio of the liquids' measured tensions to the calculated surface energies. Only six pairs on these crystals were scored, too few for a verdict. Changes between Ag, Cu, Co and Ni on TiN were 0.89 J/m² off, against 1.68 for predicting none. The one change of substrate was 2.7 J/m² off, against a single doubtful angle for Co on ZrN, so the least change is supported only for a change of metal. On TiN and TiC, Ag, Cu, Co and Sn came out 0.5 to 1.2 J/m² too high. Pairs that reacted in the laboratory or were disputed were left out, though some are allowed here, such as Co on TiC. The angle was not scored, and the height is unchecked. Those six are all on the rock salt structure. Two that were found later, Cu on Mo₂C and Ag on Ti₂SnC, were missed by 0.1 and 0.2 J/m². The second was calculated to wet fully, so its value is just twice silver's surface energy. The other structures are unchecked, as are films of Sb, Bi and compounds.", "properties": {"work of adhesion": {"bar": "missed, with an error in a change of 1.30 J/m² where at most 0.45 was allowed, on 4 independent changes where 8 were needed", "least_change_taken_as_resolved": "1.5 J/m²"}}}, "warnings": ["The film is perfectly ordered, and none of its elements is let gather at a face. Its contact angle is only formal."], "caution": "Some of these results are doubtful; see the notes after them.", "work_of_adhesion_J_per_m2": 3.0, "work_to_part_J_per_m2": 3.73, "work_to_part_before_sides_relax_J_per_m2": 4.88, "work_to_part_by_PET_MAD_J_per_m2": 3.54, "given_back_as_sides_relax_J_per_m2": {"film": 0.97, "ceramic": 0.18}, "contact_angle_degrees": 0, "metal_surface_energy_J_per_m2": 1.5, "ceramic_surface_energy_mean_of_both_faces_J_per_m2": 3.75, "first_layer_above_highest_ceramic_atom_angstrom": 1.92, "first_layer_to_nearest_ceramic_atom": {"Al–C": {"least_angstrom": 1.94, "mean_angstrom": 2.84, "film_atoms": 15, "film_atoms_near_the_least": 6, "near_means_within_angstrom": 0.35}, "Al–Ta": {"least_angstrom": 2.75, "mean_angstrom": 2.81, "film_atoms": 15, "film_atoms_near_the_least": 15, "near_means_within_angstrom": 0.35}, "Sc–C": {"least_angstrom": 2.23, "mean_angstrom": 2.35, "film_atoms": 5, "film_atoms_near_the_least": 5, "near_means_within_angstrom": 0.35}, "Sc–Ta": {"least_angstrom": 2.89, "mean_angstrom": 3.08, "film_atoms": 5, "film_atoms_near_the_least": 5, "near_means_within_angstrom": 0.35}}, "in_the_top_angstrom_of_a_cell_of_the_bare_face": "1 C and 1 Ta", "area_angstrom2": 140.3, "film_principal_strains": [0.0334, -0.058], "angle_as_laid_between_film_shortest_in_plane_bond_and_face_shortest_repeat_degrees": 8.9, "k_mesh": [5, 1, 1], "crystals": ["Al₃Sc is indexed in Pm-3m, with a = 4.079 Å, as DFT relaxed it. It started from the Materials Project's entry mp-2121, which PET-MAD relaxed first."], "structure_relaxed_by_PET_MAD": {"cell_angstrom": [[3.15, 4.454, 0.0], [-22.047, 13.363, 0.0], [0.0, 0.0, 28.375]], "elements": ["C", "C", "C", "C", "C", "C", "C", "C", "C", "C", "Ta", "Ta", "Ta", "Ta", "Ta", "Ta", "Ta", "Ta", "Ta", "Ta", "C", "C", "C", "C", "C", "C", "C", "C", "C", "C", "Ta", "Ta", "Ta", "Ta", "Ta", "Ta", "Ta", "Ta", "Ta", "Ta", "C", "C", "C", "C", "C", "C", "C", "C", "C", "C", "Ta", "Ta", "Ta", "Ta", "Ta", "Ta", "Ta", "Ta", "Ta", "Ta", "C", "C", "C", "C", "C", "C", "C", "C", "C", "C", "Ta", "Ta", "Ta", "Ta", "Ta", "Ta", "Ta", "Ta", "Ta", "Ta", "C", "C", "C", "C", "C", "C", "C", "C", "C", "C", "Ta", "Ta", "Ta", "Ta", "Ta", "Ta", "Ta", "Ta", "Ta", "Ta", "C", "C", "C", "C", "C", "C", "C", "C", "C", "C", "Ta", "Ta", "Ta", "Ta", "Ta", "Ta", "Ta", "Ta", "Ta", "Ta", "Al", "Al", "Al", "Al", "Al", "Al", "Al", "Al", "Al", "Al", "Al", "Al", "Al", "Al", "Al", "Sc", "Sc", "Sc", "Sc", "Sc", "Al", "Al", "Al", "Al", "Al", "Al", "Al", "Al", "Al", "Al", "Al", "Al", "Al", "Al", "Al", "Sc", "Sc", "Sc", "Sc", "Sc", "Al", "Al", "Al", "Al", "Al", "Al", "Al", "Al", "Al", "Al", "Al", "Al", "Al", "Al", "Al", "Sc", "Sc", "Sc", "Sc", "Sc", "Al", "Al", "Al", "Al", "Al", "Al", "Al", "Al", "Al", "Al", "Al", "Al", "Al", "Al", "Al", "Sc", "Sc", "Sc", "Sc", "Sc"], "positions_angstrom": [[-18.897, 15.592, 5.5], [-15.748, 15.592, 5.5], [-12.598, 11.137, 5.5], [-15.748, 11.137, 5.5], [-9.448, 11.137, 5.5], [-6.299, 6.683, 5.5], [-9.448, 6.683, 5.5], [-3.149, 6.683, 5.5], [0.0, 2.229, 5.5], [-3.149, 2.229, 5.5], [-18.897, 13.365, 5.688], [-15.748, 13.365, 5.688], [-12.598, 8.911, 5.688], [-12.598, 13.365, 5.688], [-9.448, 8.911, 5.688], [-6.299, 4.456, 5.688], [-6.299, 8.911, 5.688], [-3.149, 4.456, 5.688], [0.0, 0.002, 5.688], [0.0, 4.456, 5.688], [-17.323, 13.364, 7.068], [-14.173, 13.364, 7.068], [-11.023, 8.91, 7.068], [-14.173, 8.91, 7.068], [-7.874, 8.91, 7.068], [-4.724, 4.456, 7.068], [-4.724, 8.91, 7.068], [-1.574, 4.456, 7.068], [-20.472, 13.364, 7.068], [1.575, 4.456, 7.068], [-17.322, 15.592, 6.974], [-17.322, 11.138, 6.974], [-11.023, 11.138, 6.974], [-14.173, 11.138, 6.974], [-11.023, 6.683, 6.974], [-4.724, 6.683, 6.974], [-7.874, 6.683, 6.974], [-1.574, 6.683, 6.974], [1.575, 2.229, 6.974], [-1.574, 2.229, 6.974], [-18.898, 15.59, 8.652], [-15.748, 15.59, 8.652], [-12.599, 11.136, 8.652], [-15.748, 11.136, 8.652], [-9.449, 11.136, 8.652], [-6.299, 6.681, 8.652], [-9.449, 6.681, 8.652], [-3.15, 6.681, 8.652], [-0.0, 2.227, 8.652], [-3.15, 2.227, 8.652], [-18.898, 13.363, 8.652], [-15.748, 13.363, 8.652], [-12.599, 8.908, 8.652], [-12.599, 13.363, 8.652], [-9.449, 8.908, 8.652], [-6.299, 4.454, 8.652], [-6.299, 8.908, 8.652], [-3.15, 4.454, 8.652], [0.0, 0.0, 8.652], [0.0, 4.454, 8.652], [-17.305, 13.377, 10.224], [-14.167, 13.368, 10.218], [-11.029, 8.902, 10.224], [-14.158, 8.906, 10.22], [-7.87, 8.9, 10.225], [-4.731, 4.446, 10.228], [-4.748, 8.9, 10.221], [-1.569, 4.452, 10.248], [-20.474, 13.383, 10.24], [1.566, 4.471, 10.281], [-17.325, 15.614, 10.25], [-17.33, 11.147, 10.213], [-11.02, 11.132, 10.21], [-14.171, 11.136, 10.212], [-11.022, 6.673, 10.208], [-4.726, 6.667, 10.202], [-7.881, 6.674, 10.214], [-1.579, 6.668, 10.22], [1.574, 2.26, 10.236], [-1.576, 2.232, 10.27], [-18.873, 15.637, 11.844], [-15.748, 15.609, 11.824], [-12.594, 11.119, 11.802], [-15.739, 11.136, 11.801], [-9.44, 11.113, 11.805], [-6.332, 6.657, 11.795], [-9.458, 6.65, 11.794], [-3.197, 6.67, 11.771], [0.01, 2.26, 11.882], [-3.154, 2.226, 11.832], [-18.877, 13.399, 11.799], [-15.729, 13.373, 11.84], [-12.591, 8.888, 11.848], [-12.582, 13.356, 11.802], [-9.45, 8.878, 11.81], [-6.347, 4.439, 11.806], [-6.321, 8.881, 11.861], [-3.164, 4.451, 11.852], [0.047, 0.052, 11.912], [-0.066, 4.473, 11.936], [-17.238, 13.371, 13.38], [-14.142, 13.348, 13.327], [-11.018, 8.875, 13.371], [-14.156, 8.893, 13.373], [-7.886, 8.87, 13.381], [-4.782, 4.441, 13.411], [-4.75, 8.87, 13.421], [-1.682, 4.525, 13.608], [-20.383, 13.437, 13.414], [1.613, 4.507, 13.447], [-17.288, 15.668, 13.36], [-17.301, 11.119, 13.273], [-11.021, 11.111, 13.274], [-14.154, 11.12, 13.287], [-11.017, 6.636, 13.279], [-4.762, 6.648, 13.238], [-7.915, 6.628, 13.292], [-1.636, 6.69, 13.206], [1.617, 2.337, 13.314], [-1.602, 2.242, 13.35], [-13.622, 15.358, 15.939], [-29.912, 28.879, 16.0], [-22.243, 21.731, 14.887], [-19.298, 15.721, 15.828], [-27.316, 24.378, 15.965], [-10.743, 15.558, 16.012], [-30.111, 24.24, 15.994], [-19.3, 20.656, 15.759], [-16.508, 15.711, 15.958], [-25.225, 22.229, 14.792], [-12.546, 13.233, 14.725], [-28.374, 26.649, 14.734], [-20.771, 18.238, 15.441], [-15.511, 17.838, 14.704], [-26.268, 19.789, 15.902], [-15.58, 13.317, 15.033], [-31.46, 26.664, 15.011], [-23.439, 18.988, 15.845], [-18.028, 18.12, 15.551], [-25.236, 26.426, 15.068], [-16.6, 13.839, 18.029], [-10.932, 13.025, 17.826], [-24.756, 19.999, 18.209], [-19.126, 19.14, 18.1], [-27.32, 25.529, 18.218], [-13.721, 13.381, 17.833], [-30.152, 25.948, 18.008], [-21.942, 19.607, 18.162], [-16.285, 18.705, 18.078], [-27.8, 20.401, 18.052], [-12.212, 15.716, 18.184], [-31.662, 23.67, 18.162], [-23.547, 17.356, 18.145], [-17.892, 16.535, 18.137], [-26.06, 22.448, 17.542], [-15.038, 16.078, 18.267], [-12.488, 10.739, 18.326], [-23.199, 22.237, 17.989], [-20.744, 16.941, 18.087], [-28.805, 23.223, 18.236], [-13.837, 11.748, 20.52], [-30.215, 24.22, 20.52], [-22.026, 17.984, 20.52], [-16.357, 17.093, 20.52], [-24.546, 23.329, 20.52], [-13.522, 16.647, 20.52], [-33.05, 24.665, 20.52], [-24.861, 18.429, 20.52], [-19.192, 17.538, 20.52], [-27.381, 23.774, 20.52], [-15.097, 14.42, 20.52], [-31.475, 26.892, 20.52], [-23.286, 20.656, 20.52], [-17.617, 19.765, 20.52], [-28.956, 21.547, 20.52], [-12.262, 13.975, 20.52], [-28.64, 26.447, 20.52], [-20.452, 20.211, 20.52], [-17.932, 14.866, 20.52], [-26.121, 21.102, 20.52], [-13.627, 15.014, 22.875], [-30.005, 27.486, 22.875], [-21.816, 21.25, 22.875], [-19.297, 15.905, 22.875], [-27.486, 22.141, 22.875], [-10.793, 14.569, 22.875], [-30.32, 22.586, 22.875], [-18.982, 20.804, 22.875], [-16.462, 15.459, 22.875], [-24.651, 21.695, 22.875], [-12.367, 12.341, 22.875], [-28.746, 24.813, 22.875], [-20.556, 18.577, 22.875], [-14.887, 17.687, 22.875], [-26.226, 19.468, 22.875], [-15.202, 12.787, 22.875], [-31.58, 25.259, 22.875], [-23.391, 19.023, 22.875], [-17.722, 18.132, 22.875], [-25.911, 24.368, 22.875]]}, "structure_relaxed_by_DFT": {"cell_angstrom": [[3.15, 4.454, 0.0], [-22.047, 13.363, 0.0], [0.0, 0.0, 28.375]], "elements": ["C", "C", "C", "C", "C", "C", "C", "C", "C", "C", "Ta", "Ta", "Ta", "Ta", "Ta", "Ta", "Ta", "Ta", "Ta", "Ta", "C", "C", "C", "C", "C", "C", "C", "C", "C", "C", "Ta", "Ta", "Ta", "Ta", "Ta", "Ta", "Ta", "Ta", "Ta", "Ta", "C", "C", "C", "C", "C", "C", "C", "C", "C", "C", "Ta", "Ta", "Ta", "Ta", "Ta", "Ta", "Ta", "Ta", "Ta", "Ta", "C", "C", "C", "C", "C", "C", "C", "C", "C", "C", "Ta", "Ta", "Ta", "Ta", "Ta", "Ta", "Ta", "Ta", "Ta", "Ta", "C", "C", "C", "C", "C", "C", "C", "C", "C", "C", "Ta", "Ta", "Ta", "Ta", "Ta", "Ta", "Ta", "Ta", "Ta", "Ta", "C", "C", "C", "C", "C", "C", "C", "C", "C", "C", "Ta", "Ta", "Ta", "Ta", "Ta", "Ta", "Ta", "Ta", "Ta", "Ta", "Al", "Al", "Al", "Al", "Al", "Al", "Al", "Al", "Al", "Al", "Al", "Al", "Al", "Al", "Al", "Sc", "Sc", "Sc", "Sc", "Sc", "Al", "Al", "Al", "Al", "Al", "Al", "Al", "Al", "Al", "Al", "Al", "Al", "Al", "Al", "Al", "Sc", "Sc", "Sc", "Sc", "Sc", "Al", "Al", "Al", "Al", "Al", "Al", "Al", "Al", "Al", "Al", "Al", "Al", "Al", "Al", "Al", "Sc", "Sc", "Sc", "Sc", "Sc", "Al", "Al", "Al", "Al", "Al", "Al", "Al", "Al", "Al", "Al", "Al", "Al", "Al", "Al", "Al", "Sc", "Sc", "Sc", "Sc", "Sc"], "positions_angstrom": [[-18.897, 15.592, 5.5], [-15.748, 15.592, 5.5], [-12.598, 11.137, 5.5], [-15.748, 11.137, 5.5], [-9.448, 11.137, 5.5], [-6.299, 6.683, 5.5], [-9.448, 6.683, 5.5], [-3.149, 6.683, 5.5], [0.0, 2.229, 5.5], [-3.149, 2.229, 5.5], [-18.897, 13.365, 5.688], [-15.748, 13.365, 5.688], [-12.598, 8.911, 5.688], [-12.598, 13.365, 5.688], [-9.448, 8.911, 5.688], [-6.299, 4.456, 5.688], [-6.299, 8.911, 5.688], [-3.149, 4.456, 5.688], [0.0, 0.002, 5.688], [0.0, 4.456, 5.688], [-17.323, 13.364, 7.068], [-14.173, 13.364, 7.068], [-11.023, 8.91, 7.068], [-14.173, 8.91, 7.068], [-7.874, 8.91, 7.068], [-4.724, 4.456, 7.068], [-4.724, 8.91, 7.068], [-1.574, 4.456, 7.068], [-20.472, 13.364, 7.068], [1.575, 4.456, 7.068], [-17.322, 15.592, 6.974], [-17.322, 11.138, 6.974], [-11.023, 11.138, 6.974], [-14.173, 11.138, 6.974], [-11.023, 6.683, 6.974], [-4.724, 6.683, 6.974], [-7.874, 6.683, 6.974], [-1.574, 6.683, 6.974], [1.575, 2.229, 6.974], [-1.574, 2.229, 6.974], [-18.898, 15.59, 8.652], [-15.748, 15.59, 8.652], [-12.599, 11.136, 8.652], [-15.748, 11.136, 8.652], [-9.449, 11.136, 8.652], [-6.299, 6.681, 8.652], [-9.449, 6.681, 8.652], [-3.15, 6.681, 8.652], [0.0, 2.227, 8.652], [-3.15, 2.227, 8.652], [-18.898, 13.363, 8.652], [-15.748, 13.363, 8.652], [-12.599, 8.908, 8.652], [-12.599, 13.363, 8.652], [-9.449, 8.908, 8.652], [-6.299, 4.454, 8.652], [-6.299, 8.908, 8.652], [-3.15, 4.454, 8.652], [0.0, 0.0, 8.652], [0.0, 4.454, 8.652], [-17.311, 13.377, 10.223], [-14.171, 13.367, 10.215], [-11.03, 8.904, 10.216], [-14.162, 8.91, 10.215], [-7.876, 8.902, 10.214], [-4.735, 4.445, 10.22], [-4.746, 8.899, 10.214], [-1.584, 4.451, 10.238], [-20.473, 13.385, 10.236], [1.568, 4.469, 10.26], [-17.324, 15.617, 10.278], [-17.328, 11.144, 10.241], [-11.021, 11.137, 10.238], [-14.17, 11.139, 10.242], [-11.028, 6.675, 10.245], [-4.73, 6.672, 10.231], [-7.879, 6.677, 10.243], [-1.591, 6.664, 10.262], [1.567, 2.25, 10.283], [-1.588, 2.235, 10.293], [-18.881, 15.623, 11.841], [-15.747, 15.603, 11.814], [-12.597, 11.118, 11.794], [-15.746, 11.127, 11.791], [-9.441, 11.111, 11.796], [-6.321, 6.66, 11.784], [-9.46, 6.658, 11.792], [-3.204, 6.67, 11.776], [-0.01, 2.252, 11.857], [-3.171, 2.226, 11.832], [-18.872, 13.388, 11.812], [-15.727, 13.361, 11.851], [-12.594, 8.876, 11.857], [-12.584, 13.357, 11.798], [-9.459, 8.892, 11.808], [-6.35, 4.448, 11.795], [-6.332, 8.88, 11.86], [-3.187, 4.44, 11.848], [0.029, 0.039, 11.898], [-0.033, 4.47, 11.891], [-17.245, 13.364, 13.377], [-14.139, 13.345, 13.327], [-11.021, 8.878, 13.362], [-14.167, 8.896, 13.363], [-7.888, 8.87, 13.366], [-4.801, 4.444, 13.409], [-4.751, 8.87, 13.391], [-1.674, 4.514, 13.54], [-20.397, 13.419, 13.422], [1.574, 4.482, 13.384], [-17.279, 15.652, 13.34], [-17.301, 11.108, 13.274], [-11.024, 11.116, 13.264], [-14.16, 11.114, 13.282], [-11.019, 6.643, 13.282], [-4.77, 6.661, 13.238], [-7.91, 6.642, 13.278], [-1.65, 6.682, 13.216], [1.606, 2.29, 13.297], [-1.59, 2.24, 13.326], [-13.562, 15.302, 15.948], [-29.928, 28.872, 16.032], [-22.277, 21.765, 14.852], [-19.228, 15.714, 15.828], [-27.526, 24.4, 15.934], [-10.68, 15.572, 16.044], [-30.22, 24.196, 16.015], [-19.259, 20.572, 15.8], [-16.411, 15.71, 15.944], [-25.248, 22.479, 14.8], [-12.543, 13.201, 14.702], [-28.383, 26.647, 14.693], [-20.687, 18.127, 15.375], [-15.516, 17.831, 14.693], [-26.04, 19.982, 15.899], [-15.579, 13.281, 15.031], [-31.459, 26.659, 15.016], [-23.333, 18.923, 15.851], [-17.92, 18.099, 15.669], [-25.239, 26.376, 15.069], [-16.53, 13.857, 18.08], [-10.868, 12.975, 17.939], [-24.689, 20.04, 18.212], [-19.088, 19.164, 18.169], [-27.222, 25.471, 18.247], [-13.676, 13.371, 17.935], [-30.116, 25.948, 18.044], [-21.908, 19.624, 18.209], [-16.236, 18.731, 18.131], [-27.67, 20.48, 18.075], [-12.163, 15.699, 18.217], [-31.664, 23.67, 18.23], [-23.496, 17.37, 18.202], [-17.825, 16.538, 18.174], [-26.034, 22.61, 17.663], [-14.969, 16.092, 18.264], [-12.454, 10.718, 18.349], [-23.146, 22.286, 17.942], [-20.683, 16.953, 18.051], [-28.809, 23.241, 18.243], [-13.813, 11.758, 20.544], [-30.191, 24.23, 20.544], [-22.002, 17.994, 20.544], [-16.332, 17.104, 20.544], [-24.522, 23.34, 20.544], [-13.498, 16.658, 20.544], [-33.026, 24.676, 20.544], [-24.836, 18.44, 20.544], [-19.167, 17.549, 20.544], [-27.356, 23.785, 20.544], [-15.073, 14.431, 20.544], [-31.451, 26.903, 20.544], [-23.262, 20.667, 20.544], [-17.592, 19.776, 20.544], [-28.931, 21.558, 20.544], [-12.238, 13.986, 20.544], [-28.616, 26.458, 20.544], [-20.427, 20.222, 20.544], [-17.907, 14.876, 20.544], [-26.096, 21.112, 20.544], [-13.603, 15.025, 22.9], [-29.981, 27.497, 22.9], [-21.792, 21.261, 22.9], [-19.272, 15.916, 22.9], [-27.461, 22.152, 22.9], [-10.768, 14.58, 22.9], [-30.296, 22.597, 22.9], [-18.957, 20.815, 22.9], [-16.438, 15.47, 22.9], [-24.627, 21.706, 22.9], [-12.343, 12.352, 22.9], [-28.721, 24.824, 22.9], [-20.532, 18.588, 22.9], [-14.863, 17.698, 22.9], [-26.201, 19.479, 22.9], [-15.178, 12.798, 22.9], [-31.556, 25.27, 22.9], [-23.367, 19.034, 22.9], [-17.697, 18.143, 22.9], [-25.886, 24.379, 22.9]]}, "work_of_adhesion_is_capped": "The calculated work to part is larger than the metal's own work of cohesion, so the work of adhesion is the latter. The work to part is the interface's, and a margin of under about 0.1 J/m² doesn't settle which would break first.", "notes_on_the_results": {"warnings": ["The first layer's atoms have moved sideways against one another by 0.8 Å in rms, so that layer has turned or rearranged under the rest of the film, and the results are for that structure. In PET-MAD this placing takes 3.54 J/m² to part, against a median of 3.33 for all 16.", "The first layer has been pulled out of shape. For 1 of its 15 Al, the nearest atom of the film's other layers is 3.83 Å away, against 2.84 Å as it was laid. Parting the film just behind that layer wasn't calculated."]}, "run_times": ["search of a film's placings with PET-MAD (200 atoms): 229 s on 16 vCPUs (AMD EPYC).", "r²SCAN+rVV10 relaxation of a slab, 6 runs (80 to 200 atoms): 69 to 548 s each on 16 vCPUs (AMD EPYC, Intel Xeon)."]}